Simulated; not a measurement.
{"formula": "SrHf(AsO4)2", "space_group": "C2/m", "property": "Seebeck coefficient against doping and temperature", "of": {"carriers": "electrons"}, "method": {"name": "Boltzmann equation at a constant relaxation time, on HSE06's bands with spin–orbit coupling, as our own script fitted them to its levels and r²SCAN's", "program": "The DFT code and BoltzTraP2 26.3.1", "known_error": "In our only tests with gaps over 1 eV in r²SCAN, on three oxides and TiCoSb, whose gaps reach 2.2 eV, it fell short of all 14 measured coefficients, typically by a third."}, "notes": ["BoltzTraP2 interpolated the bands from 366 k-points that symmetry leaves distinct, and misses further points near the edges by about 1 meV.", "Each mass is that of one parabolic band with as many electrons and the same conductivity or Seebeck coefficient.", "The values without an axis are for grains of all orientations side by side. In so low a symmetry the axes are the conductivity's principal ones, which are found anew at each doping and temperature.", "While one sign of carrier conducts, the coefficient depends on how the relaxation time changes with energy, and not on its length. The second set of values has scattering in proportion to the density of states, which in doped crystals missed measurements by more, nearly always falling short, and sometimes had the wrong sign.", "The highest power factor is sought among the dopings of 10¹⁷ to 10²¹ per cm³ that give the coefficient the carriers' own sign, and leave the Fermi level within 0.5 eV of the gap.", "Doping only moves the Fermi level in the static crystal's bands, which is crude at 10²¹ per cm³. Phonon drag and polarons are left out, and whether the crystal can be so doped or so heated isn't calculated.", "The remaining notes are on the crystal's structure and ground state.", "The gap in r²SCAN is typically 20 to 30% too narrow, by our tests."], "values": {"net_doping_per_cm3": [1e+18, 1e+19, 1e+20, 1e+21], "seebeck_coefficient_microvolt_per_K": {"300 K": [-530, -336, -162, -37], "600 K": [-627, -430, -237, -72], "900 K": [-674, -476, -280, -99]}, "seebeck_coefficient_with_scattering_by_density_of_states_microvolt_per_K": {"300 K": [-420, -234, -105, -26], "600 K": [-560, -365, -189, -51], "900 K": [-625, -428, -238, -72]}, "seebeck_coefficient_by_axis_microvolt_per_K": {"best conducting": {"300 K": [-540, -345, -168, -39], "600 K": [-634, -436, -242, -76], "900 K": [-681, -483, -286, -107]}, "second": {"300 K": [-531, -337, -162, -35], "600 K": [-626, -429, -236, -65], "900 K": [-669, -470, -274, -86]}, "third": {"300 K": [-492, -300, -134, -37], "600 K": [-600, -403, -215, -68], "900 K": [-655, -457, -263, -90]}}, "conductivity_over_relaxation_time_1e18_per_ohm_m_s": {"300 K": [0.039, 0.39, 3.6, 30], "600 K": [0.035, 0.34, 3.4, 29], "900 K": [0.032, 0.32, 3.2, 28]}, "conductivity_over_relaxation_time_by_axis_1e18_per_ohm_m_s": {"best conducting": {"300 K": [0.061, 0.61, 5.9, 53], "600 K": [0.057, 0.57, 5.7, 52], "900 K": [0.055, 0.55, 5.4, 50]}, "second": {"300 K": [0.038, 0.38, 3.5, 29], "600 K": [0.033, 0.33, 3.2, 27], "900 K": [0.031, 0.31, 3.0, 25]}, "third": {"300 K": [0.019, 0.18, 1.4, 8.9], "600 K": [0.013, 0.13, 1.2, 8.6], "900 K": [0.011, 0.11, 1.0, 8.2]}}, "fermi_level_above_the_conduction_band_bottom_eV": {"300 K": [-0.08, -0.02, 0.06, 0.25], "600 K": [-0.24, -0.12, 0.01, 0.24], "900 K": [-0.41, -0.23, -0.04, 0.23]}, "conductivity_mass_in_electron_masses": {"300 K": [0.71, 0.72, 0.78, 0.94], "600 K": [0.81, 0.82, 0.84, 0.96], "900 K": [0.88, 0.88, 0.89, 1.0]}, "seebeck_mass_in_electron_masses": {"300 K": [1.3, 1.4, 1.5, 1.2], "600 K": [1.4, 1.4, 1.4, 1.2], "900 K": [1.4, 1.4, 1.3, 1.2]}, "highest_power_factor_over_relaxation_time_1e10_W_per_m_K2_s": {"300 K": 9.7, "600 K": 22, "900 K": 34}, "doping_at_that_power_factor_per_cm3": {"300 K": 2e+20, "600 K": 3e+20, "900 K": 4e+20}, "seebeck_coefficient_at_that_power_factor_microvolt_per_K": {"300 K": -134, "600 K": -157, "900 K": -164}, "gap_of_these_bands_eV": 5.87}, "structure": {"cell": {"a": 8.433, "b": 5.583, "c": 7.578, "beta": 92.24}, "sites": [["Sr", "2a", 0, 0, 0], ["Hf", "2c", 0, 0, 0.5], ["As", "4i", 0.3667, 0, 0.7268], ["O", "4i", 0.2374, 0, 0.5525], ["O", "4i", 0.2939, 0, 0.9258], ["O", "8j", 0.0193, 0.2503, 0.296]], "relaxed_in": "r²SCAN", "starting_structure": "a calculated one, made by putting other elements into a structure from the Materials Project or the Crystallography Open Database and relaxing it with the learned potential PET-OMat"}, "ground_state": {"method": "r²SCAN", "program": "dft", "energy_above_hull_meV_per_atom": 7, "magnetic_order": "none"}, "notes_on_the_results": {"notes": ["The bands are r²SCAN's, corrected by a fit to HSE06's own levels at 41 k-points. Near the edges the fit misses a point that is left out of it by about 2 meV, on average.", "The bands have a gap of 5.87 eV, against a gap of 4.63 eV in r²SCAN with spin–orbit coupling.", "Within 0.3 eV of their bottom, the conduction bands have minima at Γ (one valley) and at the zone-boundary point k = (1, 0, 0) (one valley, 0.02 eV higher). Here k is in the reciprocal axes of the conventional cell. Valleys with a barrier of under 15 meV between them count as one."]}, "run_times": {"this_property": ["r²SCAN+SOC single point with band energies, 6 runs (12 atoms, 48 k-points): from 12 s (bands at 11 k-points) to 28 s (bands at 95 k-points) on 16 vCPUs (AMD EPYC), summing to 2.1 min.", "Gaussian-process model of a hybrid's correction to the bands, 3 runs: 2 to 3 s each on 4 vCPUs (AMD EPYC), summing to 8 s.", "HSE06+SOC single point with band energies, 2 runs (12 atoms, 24 k-points, light settings): 68 s (bands at 12 k-points) and 75 s (bands at 18 k-points) on 16 vCPUs (AMD EPYC).", "BoltzTraP2, band interpolation and Boltzmann transport (12 atoms, 9 bands, 366 irreducible k-points): 9 s on 4 vCPUs (AMD EPYC).", "BoltzTraP2, band interpolation and search for valleys (12 atoms, 9 bands, 366 irreducible k-points): 4 s on 4 vCPUs (AMD EPYC).", "Together these used 73 vCPU-minutes."]}}